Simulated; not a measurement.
{"formula": "RbDyO2", "space_group": "R-3m", "property": "doping limits", "method": {"name": "r²SCAN supercells of the charged native defects, at one k-point, corrected for their size, and set against HSE06's band edges", "program": "VASP 6.6.1, with our DFT code for the band edges and the permittivity, and pydefect 0.10.1 for the correction", "known_error": "Where two crystals' limits differed by 0.75 eV or more, the one with the lower value had reached the higher measured carrier density in 26 of 26 p-type pairs, mostly against three oxides, and 36 of 47 n-type ones, and in wide gaps the limits can be too hopeful by 0.7 eV or more."}, "notes": ["The limits are from vacancies of Rb, Dy and O; interstitial Rb, Dy and O; the antisites O on Rb, O on Dy, Rb on O, Dy on O, Dy on Rb and Rb on Dy. Net charges are in brackets, with any spin. With its electrons paired, each is taken at its usual charges, or, if it has none, at growing charges of both signs, up to one that is too great for it, and beyond 4 only as far as its ions' full charges lead. Unpaired electrons are tried where one of those states has a level for them. A listed state needn't be the defect's stable one anywhere in the gap, and at a high charge may include carriers that the host traps beside it. The supercell has 48 atoms, and its images lie 9.7 Å apart. There, at one mean-value k-point, away from Γ, VASP relaxed 69 defect structures with PBEsol, and then, with r²SCAN, each defect's best at each charge that it held. A relaxation stops, often at its first step in the second functional, once it is predicted to gain under 4 meV more in the first or 8 meV in the second, and that gain is counted. One that runs out of steps may have up to 50 meV left. The size correction (after Kumagai and Oba) uses a static permittivity of 10.0 to 17.0 by axis.", "A limit is the Fermi level at which the first of these native defects costs nothing, and says nothing of whether a dopant dissolves or is shallow.", "The remaining notes are on the crystal's structure and ground state.", "Dy is calculated as trivalent, with its 4f electrons held in the core, so their moment and levels are left out. Its PAW file is pslibrary's, regenerated with an added f projector that was set by agreement with VASP.", "The gap in r²SCAN is usually too narrow, but the 4f levels that are left out, above all Pr's and Tb's, can really lie inside a wide gap, and make the real one narrower still."], "caution": "Some of these results are doubtful; see the notes after them.", "structure": {"cell": {"a": 3.478, "c": 19.527}, "sites": [["Rb", "3a", 0, 0, 0], ["Dy", "3b", 0, 0, 0.5], ["O", "6c", 0, 0, 0.2253]], "relaxed_in": "r²SCAN", "starting_structure": "a measured one from the Crystallography Open Database"}, "values": {"host_band_gap_eV": 5.08, "p_type_limit_above_valence_band_eV": 0.43, "n_type_limit_below_conduction_band_eV": 1.22, "growth_for_these_limits": "the best for each doping", "are_only_lower_bounds": true}, "ground_state": {"method": "r²SCAN", "program": "our DFT code", "energy_above_hull_meV_per_atom": 0, "magnetic_order_without_4f_moments": "none"}, "notes_on_the_results": {"notes": ["Aligned by the mean electrostatic potential, HSE06's valence-band top lies 0.72 eV below r²SCAN's, and its conduction-band bottom 0.27 eV above r²SCAN's, whose gap is 4.08 eV with the supercell's settings. The 4f electrons of Dy are held in the core, so any band edge, level or trapping that they would bring is left out. The chemical potentials are bounded by the crystal's competing phases, calculated in our DFT code with r²SCAN at 0 K, and by O₂ at 1000 K and 1 bar, with free energies from CODATA and the NIST-JANAF tables. Any lower form of its own formula is ignored.", "p-type limit: 0.43 eV, counted from the valence-band top into the gap. With the Fermi level there, the O vacancy (2+) costs nothing. This is in the growth that favours p-type doping most, with chemical potentials, counted from the elements at 0 K, of −1.15 eV for Rb, −8.55 eV for Dy and −1.10 eV for O, in equilibrium with O₂ gas at 1000 K and 1 bar and solid Rb₂O₂ from the Materials Project.", "In that growth, with the Fermi level at the valence-band top, the formation energies, in the order in which the donors would pin it, are −0.86 eV for the O vacancy (2+), −0.26 eV for Dy on Rb (2+), 0.76 eV for Rb on O (3+), 2.14 eV for interstitial Dy (3+), 5.89 eV for Dy on O (5+), 5.27 eV for Dy on O (4+, spin 1/2), 1.80 eV for the O vacancy (+, spin 1/2), 5.17 eV for Rb on O (2+, spin 1/2), 7.76 eV for Dy on O (3+), 2.89 eV for interstitial Rb (+), 6.24 eV for interstitial Dy (2+, spin 1/2), 4.86 eV for O on Dy (+, spin 1), 11.86 eV for Dy on O (2+, spin 1/2), 10.21 eV for Rb on O (+, spin 1) and 15.61 eV for Dy on O (+). Where a defect costs more at a greater charge, by these energies it never takes that charge with the Fermi level in the gap. Around the O vacancy (2+), its 3 nearest Dy (at first 2.31 Å away) move about 0.25 Å outwards.", "n-type limit: 1.22 eV, counted from the conduction-band bottom into the gap. With the Fermi level there, the Rb vacancy (−) costs nothing. This is in the growth that favours n-type doping most, with chemical potentials, counted from the elements at 0 K, of 0.00 eV for Rb, −3.40 eV for Dy and −4.25 eV for O, in equilibrium with elemental Rb and solid Dy₂O₃ from the Materials Project.", "In that growth, with the Fermi level at the conduction-band bottom, the formation energies, in the order in which the acceptors would pin it, are −1.22 eV for the Rb vacancy (−), −1.03 eV for the Dy vacancy (3−), −0.58 eV for Rb on Dy (2−), 0.38 eV for O on Rb (3−), 1.86 eV for O on Dy (5−), 1.45 eV for interstitial O (2−), 2.98 eV for O on Dy (4−, spin 1/2), 1.69 eV for O on Rb (2−, spin 1/2), 3.38 eV for O on Dy (3−), 2.49 eV for the Dy vacancy (2−, spin 1/2), 3.11 eV for Rb on Dy (−, spin 1/2), 6.60 eV for O on Dy (2−, spin 1/2), 3.36 eV for O on Rb (−), 3.38 eV for interstitial O (−, spin 1/2), 14.06 eV for Dy on O (3−), 13.80 eV for Dy on O (2−, spin 1/2), 10.10 eV for O on Dy (−, spin 1), 11.77 eV for Rb on O (−) and 13.33 eV for Dy on O (−, spin 1). Where a defect costs more at a greater charge, by these energies it never takes that charge with the Fermi level in the gap. Around the Rb vacancy (−), its 6 nearest O (at first 2.91 Å away) move about 0.05 Å outwards, and its 6 nearest Rb (at first 3.48 Å away) move about 0.15 Å inwards.", "HSE06 often falls short in a gap this wide. DD-RSH-CAM, a hybrid whose exact exchange follows the crystal's screening in r²SCAN, puts the band edges 6.7 eV apart, by our DFT code and without spin–orbit coupling. In oxides that is often 0.5 eV or more too wide. With its edges in place of HSE06's, the same defects would give a p-type limit of 1.56 eV and an n-type limit of 1.72 eV. In our tests on four oxides and nitrides, published n-type limits lay within about 0.2 eV of DD-RSH-CAM's, and three p-type ones between the two hybrids'.", "O on Rb (+), O on Dy (3+) and O on Dy (2+) are left out, since each doesn't hold that charge here, and takes electrons from the valence band or from distant atoms. Rb on O (3−) and Rb on O (2−) are left out, since each doesn't hold that charge here, and gives electrons to the conduction band or to distant atoms. Whether a defect holds a charge was tested only in PBEsol or r²SCAN, so a state that is left out might be held with the Fermi level between r²SCAN's band edge and HSE06's. The p-type limit lies beyond r²SCAN's own band edge, so such a state could pin the Fermi level sooner. A hole or an electron in a wide orbital that is made of a band's own states is taken to move with that band's edge from r²SCAN to HSE06. The formation energies above include that change, which is 0.54 eV for Rb on O (+, spin 1), 0.27 eV for Rb on O (2+, spin 1/2) and 1.08 eV for Rb on O (−).", "A self-trapped hole in the perfect crystal, which isn't counted here, costs nothing with the Fermi level 0.49 eV above the valence-band top, so by this method it pins the Fermi level there first.", "Another form of this crystal is 2 meV per atom lower, so this one may be unstable to a distortion that this supercell can't hold."]}, "run_times": {"this_property": ["Our DFT code, r²SCAN single point (4 atoms, 196 k-points): 5 s on 4 vCPUs (AMD EPYC).", "Our DFT code, HSE06 single point with band energies (4 atoms, 81 k-points, bands at 2 k-points): 19 s on 16 vCPUs (AMD EPYC).", "Our DFT code, r²SCAN single point with band energies (4 atoms, 432 k-points, bands at 4 k-points): 7 s on 4 vCPUs (AMD EPYC).", "Our DFT code, r²SCAN DFPT Γ-point phonons, permittivity and Born charges with their ground state (4 atoms, 196 k-points, 256-point k-mesh for the field's response in a reduced basis, 672-point k-mesh for the sum of the electric susceptibility): 99 s on 4 vCPUs (Intel Xeon 6975P-C).", "pydefect, finite-size charge corrections, 109 runs: 2 to 4 s each on 4 vCPUs, summing to 4.9 min.", "Our DFT code, r²SCAN DFPT permittivity and Born charges with their ground state (4 atoms, 196 k-points, 256-point k-mesh for the field's response in a reduced basis, 672-point k-mesh for the sum of the electric susceptibility): 94 s on 4 vCPUs (AMD EPYC).", "Our DFT code, RPA@r²SCAN dielectric matrix at one q-point with its ground state (4 atoms, 16 k-points, 612 empty bands, 150 eV screening cutoff): 4 s on 4 vCPUs (Intel Xeon).", "Our DFT code, DD-RSH-CAM single point (4 atoms, 81 k-points): 8 s on 16 vCPUs (Intel Xeon).", "Our DFT code, DD-RSH-CAM's screened stand-in single point with band energies (4 atoms, 81 k-points, bands at 2 k-points): 13 s on 16 vCPUs (AMD EPYC).", "Its runs, timed or not, include those on the perfect crystal, and any on an element, but not those behind its hull of competing phases."]}}